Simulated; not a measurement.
{"formula": "Hf2Cu2Sn", "space_group": "P4/mbm", "property": "plasma frequency and Fermi velocity", "method": {"name": "r²SCAN", "program": "The DFT code and BoltzTraP2 26.3.1", "known_error": "In our tests on 28 metals, its plasma frequencies missed the measured ones by 13% in the median and were mostly too high, most of all in the magnets Fe and FeSn, at 1.7 and 2.6 times the measured."}, "notes": ["BoltzTraP2 interpolated the bands from 1920 irreducible k-points. The sums over the Fermi surface are at 300 K, without spin–orbit coupling. The plasma frequency is Drude's, unscreened. All electrons are taken to have one mean free path λ, which isn't calculated. Correlations that make electrons heavier are left out."], "values": {"plasma_frequency_eV": 2.35, "rms_fermi_velocity_1e5_m_per_s": 3.72, "resistivity_times_mean_free_path_1e-16_ohm_m2": 36.6, "lowest_plasma_frequency_eV": 2.16, "highest_plasma_frequency_eV": 2.68, "resistivity_times_mean_free_path_along_best_axis_1e-16_ohm_m2": 28.5, "resistivity_times_mean_free_path_along_worst_axis_1e-16_ohm_m2": 42.6}, "structure": {"cell": {"a": 6.652, "c": 3.969}, "sites": [["Hf", "4g", 0.165, 0.665, 0], ["Cu", "4h", 0.3734, 0.8734, 0.5], ["Sn", "2b", 0, 0, 0.5]], "relaxed_in": "r²SCAN", "starting_structure": "a calculated one from the Alexandria database"}, "ground_state": {"method": "r²SCAN", "program": "dft", "energy_above_hull_meV_per_atom": 0, "magnetic_order": "none"}, "notes_on_the_results": {"notes": ["The plasma frequency is 2.16 eV in the ab plane and 2.68 along c, with a root mean square of 2.35. On their own k-mesh, these sums have 0.27 states per eV and atom at the Fermi level.", "The resistivity times λ is 42.6 × 10⁻¹⁶ Ω m² in the ab plane and 28.5 along c, with a harmonic mean of 36.6."]}, "run_times": {"this_property": ["r²SCAN single point with band energies (10 atoms, 250 k-points, bands at 54 k-points): 20 s on 4 vCPUs (AMD EPYC).", "r²SCAN single point with band energies, 9 runs (10 atoms, 250 k-points): from 15 s (bands at 125 k-points) to 32 s (bands at 960 k-points) on 16 vCPUs (AMD EPYC), summing to 3.6 min.", "BoltzTraP2, band interpolation and Boltzmann transport, 5 runs (10 atoms, 8 bands): from 3 s (125 irreducible k-points) to 25 s (1,920 irreducible k-points) on 4 vCPUs (AMD EPYC), summing to 41 s.", "Together these used 62 vCPU-minutes."]}}